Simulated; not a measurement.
{"formula": "C12H24MgO2", "space_group": "P-1", "property": "Seebeck coefficient against doping and temperature", "of": {"carriers": "electrons"}, "method": {"name": "Boltzmann equation at a constant relaxation time, on HSE06's bands with spin–orbit coupling, as our own script fitted them to its levels and r²SCAN's", "program": "The DFT code and BoltzTraP2 26.3.1", "known_error": "In our only tests with gaps over 1 eV in r²SCAN, on three oxides and TiCoSb, whose gaps reach 2.2 eV, it fell short of all 14 measured coefficients, typically by a third. Our checks add no k-points between the lines that a note describes, so a value can occasionally be off by several times what they show, above all where many bands cross near an edge, as in a supercell."}, "notes": ["Each mass is that of one parabolic band with as many electrons and the same conductivity or Seebeck coefficient.", "The values without an axis are for grains of all orientations side by side. In so low a symmetry the axes are the conductivity's principal ones, which are found anew at each doping and temperature.", "While one sign of carrier conducts, the coefficient depends on how the relaxation time changes with energy, and not on its length. The second set of values has scattering in proportion to the density of states, which in doped crystals missed measurements by more, nearly always falling short, and sometimes had the wrong sign.", "The highest power factor is sought among the dopings of 10¹⁷ to 10²¹ per cm³ that give the coefficient the carriers' own sign, and leave the Fermi level within 0.5 eV of the gap.", "Doping only moves the Fermi level in the static crystal's bands, which is crude at 10²¹ per cm³. Phonon drag and polarons are left out, and whether the crystal can be so doped or so heated isn't calculated.", "The remaining notes are on the crystal's structure and ground state.", "The gap in r²SCAN+rVV10 is typically 20 to 30% too narrow, by our tests."], "caution": "The crystal's structure or ground state is in some doubt; see the notes after the results.", "values": {"net_doping_per_cm3": [1e+18, 1e+19, 1e+20, 1e+21], "seebeck_coefficient_microvolt_per_K": {"300 K": [-660, -462, -268, -94], "600 K": [-727, -528, -330, -134], "900 K": [-758, -559, -361, -162]}, "seebeck_coefficient_with_scattering_by_density_of_states_microvolt_per_K": {"300 K": [-611, -413, -221, -66], "600 K": [-701, -503, -306, -126], "900 K": [-752, -553, -356, -169]}, "seebeck_coefficient_by_axis_microvolt_per_K": {"best conducting": {"300 K": [-676, -477, -283, -105], "600 K": [-737, -538, -340, -140], "900 K": [-760, -562, -363, -162]}, "second": {"300 K": [-665, -467, -273, -92], "600 K": [-728, -530, -331, -133], "900 K": [-762, -564, -365, -168]}, "third": {"300 K": [-614, -416, -218, -41], "600 K": [-682, -484, -286, -98], "900 K": [-727, -528, -330, -140]}}, "conductivity_over_relaxation_time_1e18_per_ohm_m_s": {"300 K": [0.0085, 0.085, 0.82, 6.9], "600 K": [0.0064, 0.064, 0.63, 5.4], "900 K": [0.0051, 0.051, 0.5, 4.4]}, "conductivity_over_relaxation_time_by_axis_1e18_per_ohm_m_s": {"best conducting": {"300 K": [0.012, 0.12, 1.2, 11], "600 K": [0.0098, 0.098, 0.97, 8.8], "900 K": [0.0081, 0.081, 0.8, 7.2]}, "second": {"300 K": [0.009, 0.09, 0.88, 7.7], "600 K": [0.0069, 0.069, 0.68, 5.9], "900 K": [0.0056, 0.056, 0.55, 4.9]}, "third": {"300 K": [0.0047, 0.047, 0.43, 2.0], "600 K": [0.0024, 0.024, 0.23, 1.5], "900 K": [0.0016, 0.016, 0.15, 1.2]}}, "fermi_level_above_the_conduction_band_bottom_eV": {"300 K": [-0.14, -0.08, -0.01, 0.08], "600 K": [-0.33, -0.21, -0.09, 0.05], "900 K": [-0.54, -0.37, -0.18, 0.02]}, "conductivity_mass_in_electron_masses": {"300 K": [3.3, 3.3, 3.4, 4.1], "600 K": [4.4, 4.4, 4.5, 5.2], "900 K": [5.5, 5.5, 5.6, 6.4]}, "seebeck_mass_in_electron_masses": {"300 K": [3.6, 3.6, 3.7, 3.3], "600 K": [3.0, 3.0, 3.0, 2.6], "900 K": [2.6, 2.6, 2.5, 2.3]}, "highest_power_factor_over_relaxation_time_1e10_W_per_m_K2_s": {"300 K": 7.8, "600 K": 11, "900 K": 12}, "doping_at_that_power_factor_per_cm3": {"300 K": 4e+20, "600 K": 5e+20, "900 K": 7e+20}, "seebeck_coefficient_at_that_power_factor_microvolt_per_K": {"300 K": -160, "600 K": -186, "900 K": -192}, "gap_of_these_bands_eV": 4.67}, "structure": {"cell": {"a": 7.225, "b": 7.734, "c": 11.6, "alpha": 86.19, "beta": 81.33, "gamma": 70.58}, "sites": [["Mg", "2i", 0.2162, 0.1607, 0.2326], ["H", "2i", 0.052, 0.571, 0.1449], ["H", "2i", -0.076, 0.9592, 0.3618], ["H", "2i", 0.0675, 0.3548, 0.6235], ["H", "2i", 0.0623, 0.9235, 0.0776], ["H", "2i", 0.1451, 0.2264, 0.8133], ["H", "2i", 0.137, 0.6109, 0.569], ["H", "2i", 0.136, 0.7007, 0.9055], ["H", "2i", 0.1895, 0.5609, 0.3261], ["H", "2i", 0.1811, 0.1942, 0.4641], ["H", "2i", 0.1737, 0.3251, 0.0128], ["H", "2i", 0.2825, 0.7506, 0.5903], ["H", "2i", 0.2661, 0.8257, 0.8092], ["H", "2i", 0.1581, 0.8535, 0.4112], ["H", "2i", 0.282, 0.7369, 0.0934], ["H", "2i", 0.3619, 0.2895, 0.4062], ["H", "2i", 0.312, -0.0024, 0.9578], ["H", "2i", 0.3921, 0.4189, 0.8553], ["H", "2i", 0.3497, 0.3541, 0.6696], ["H", "2i", 0.3975, 0.3182, 0.0541], ["H", "2i", 0.3883, 1.029, 0.6233], ["H", "2i", 0.4704, 0.1106, 0.8866], ["H", "2i", 0.5268, 0.4576, 0.6101], ["H", "2i", 0.4303, 0.8762, 0.4336], ["H", "2i", 0.537, 0.5577, 0.7982], ["C", "2i", 0.0118, 0.6999, 0.1906], ["C", "2i", 0.052, 0.6728, 0.3174], ["C", "2i", 0.0703, 0.8555, 0.3423], ["C", "2i", 0.1371, 0.8173, 0.1377], ["C", "2i", 0.2239, 0.6425, 0.6286], ["C", "2i", 0.222, 0.7021, 0.8199], ["C", "2i", 0.3144, 0.1696, 0.3986], ["C", "2i", 0.3005, 0.2341, 0.0534], ["C", "2i", 0.4007, 0.5289, 0.7931], ["C", "2i", 0.3881, 0.479, 0.6686], ["C", "2i", 0.4127, 0.07, 0.9746], ["C", "2i", 0.4736, -0.0013, 0.4383], ["O", "2i", 0.0932, 0.7092, 0.7345], ["O", "2i", 0.1719, 0.9066, 0.235]], "relaxed_in": "r²SCAN+rVV10", "starting_structure": "a measured one from the Crystallography Open Database"}, "ground_state": {"method": "r²SCAN+rVV10", "program": "dft", "energy_above_hull_meV_per_atom": 224, "magnetic_order": "none"}, "notes_on_the_results": {"notes": ["The bands are r²SCAN's, corrected by a fit to HSE06's own levels at 36 k-points. Near the edges the fit misses a point that is left out of it by about 1 meV, on average.", "The bands have a gap of 4.67 eV, against a gap of 3.82 eV in r²SCAN with spin–orbit coupling.", "Within 0.3 eV of their bottom, the conduction bands have minima at a point near k = (0.02, −0.19, 0) (2 valleys) and at Γ (one valley, 0.07 eV higher). Here k is in the reciprocal axes of the conventional cell. Valleys with a barrier of under 15 meV between them count as one. Where two bands cross, the interpolation can make the crossing look like a valley.", "The sums count the calculated bands' states within 1.2 eV of the band edges, with BoltzTraP2's limit on the Fermi function's argument (fd._FD_XMAX) set to 60. For the second set, our script finds the mean squared velocity at each energy in bins of 0.005 meV, on up to eight randomly shifted k-meshes.", "BoltzTraP2 interpolated the bands from 367 k-points that symmetry leaves distinct, and misses further points near the edges by about 1 meV. The crystal's lattice planes lie up to 11.5 Å apart, so each k-point near a band edge was put on a line of 12 across the zone, at right angles to those planes. As a check, the sums were repeated with lines of half as many, and with a Fourier series that is smoother from one line to the next, each time with other random shifts. That changes the given tables of Seebeck coefficients and conductivities by 3% or less, with a coefficient's size taken as at least 86 μV/K and at most 500.", "The remaining notes are on the crystal's structure and ground state.", "The crystal's relaxation moved far from the starting structure.", "Its volume ends 8% smaller than in the measured structure from which it began. The calculation leaves out thermal and zero-point expansion."]}, "run_times": {"this_property": ["r²SCAN single point, 2 runs (78 atoms): 11 s (18 k-points) and 26 s (75 k-points) on 16 vCPUs (AMD EPYC).", "r²SCAN single point with band energies, 3 runs (78 atoms, 18 k-points): from 16 s (bands at 15 k-points) to 27 s (bands at 54 k-points) on 16 vCPUs (AMD EPYC), summing to 63 s.", "r²SCAN+SOC single point with band energies, 4 runs (78 atoms, 18 k-points): from 42 s (bands at 6 k-points) to 2.0 min (bands at 50 k-points) on 16 vCPUs (Intel Xeon), summing to 5.7 min.", "Gaussian-process model of a hybrid's correction to the bands, 3 runs: 1 s each on 4 vCPUs (AMD EPYC), summing to 3 s.", "HSE06+SOC single point with band energies, 4 runs (78 atoms, 8 k-points, light settings): from 87 s (bands at 6 k-points) to 2.1 min (bands at 9 k-points) on 32 vCPUs, summing to 7.1 min.", "r²SCAN+SOC single point with band energies, 4 runs (78 atoms, 18 k-points, bands at 69 k-points): 1.8 to 5.4 min each on 16 vCPUs (Intel Xeon), summing to 14 min.", "BoltzTraP2, band interpolation and Boltzmann transport, 3 runs (78 atoms, 13 bands): from 25 s to 32 s (both of those: 367 irreducible k-points) on 4 vCPUs (AMD EPYC), summing to 83 s.", "BoltzTraP2, band interpolation and search for valleys (78 atoms, 13 bands, 97 irreducible k-points): 5 s on 4 vCPUs (AMD EPYC).", "Together these used 9.7 vCPU-hours."]}}